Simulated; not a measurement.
{"formula": "Rb3CaNi2F9", "space_group": "P-3m1", "property": "electric field gradients and quadrupole couplings", "method": {"name": "r²SCAN+U (U = 2.4 eV on Ni)", "program": "our DFT code", "known_error": "In our tests on 74 crystals, none a known magnet or with a U, 83 quadrupole couplings lay typically 10% from the measured ones, but small ones can be far off, and in four salts with nearly degenerate d orbitals Fe's Mössbauer splittings were mostly 1.6 to 3 times too large."}, "notes": ["The gradients are for atoms at rest. Vzz is the tensor's principal value of largest size. A coupling is the size of eQVzz/h, for the isotope's tabulated quadrupole moment Q (Stone, IAEA, INDC(NDS)-0833, 2021). A site's number counts its element's sites in the structure's order.", "The gradient at Ni is less sure than the known error says. In our repeats of gradients over 0.3 × 10²¹ V/m² that passed our other checks, our DFT code's and VASP's sizes differed by over a quarter at 17 of 48 sites of Ni and 12 of 44 of Ir, against 4% of all others.", "The gradients are those of the magnetic state, whose order, uneven filling of the orbitals or slight distortion can give a site a gradient or an asymmetry that the structure's symmetry forbids. Where it makes a site's atoms differ, the largest is given. An NQR line leaves out the hyperfine field of that order, which would split it.", "The remaining notes are on the crystal's structure and ground state.", "In our tests on five chlorides and bromides, the gap in r²SCAN with a U was up to 1.5 eV too narrow. We have tested no fluoride, whose gap may be several eV too narrow.", "r²SCAN+U can choose the wrong magnetic order, or give one to a crystal that really has none."], "values": {"sites": {"Rb1": {"Vzz_1e21_V_per_m2": 1.66, "asymmetry": 0.0, "Vzz_axis": "along c", "isotope": "87Rb", "quadrupole_coupling_size_MHz": 5.34, "highest_NQR_line_MHz": 2.67}, "Rb2": {"Vzz_1e21_V_per_m2": -0.52, "asymmetry": 0.0, "Vzz_axis": "along c", "isotope": "87Rb", "quadrupole_coupling_size_MHz": 1.69, "highest_NQR_line_MHz": 0.843}, "Ca": {"Vzz_1e21_V_per_m2": -0.54, "asymmetry": 0.0, "isotope": "43Ca", "quadrupole_coupling_size_MHz": 0.532, "highest_NQR_line_MHz": 0.114}, "Ni": {"Vzz_1e21_V_per_m2": 0.036, "asymmetry": 0.0, "isotope": "61Ni", "quadrupole_coupling_size_MHz": 0.141, "highest_NQR_line_MHz": 0.07}, "F1": {"Vzz_1e21_V_per_m2": 10.8, "asymmetry": 0.01}, "F2": {"Vzz_1e21_V_per_m2": 6.14, "asymmetry": 0.01}}}, "structure": {"cell": {"a": 5.921, "c": 7.28}, "sites": [["Rb", "1a", 0, 0, 0], ["Rb", "2d", "1/3", "2/3", 0.3252], ["Ca", "1b", 0, 0, 0.5], ["Ni", "2d", "1/3", "2/3", 0.842], ["F", "3e", 0.5, 0, 0], ["F", "6i", 0.1753, 0.8247, 0.6799]], "relaxed_in": "r²SCAN+U (U = 2.4 eV on Ni)", "starting_structure": "a calculated one from the Alexandria database"}, "ground_state": {"method": "r²SCAN+U", "program": "our DFT code", "energy_above_hull_meV_per_atom": 2, "magnetic_order": "antiferromagnetic"}, "run_times": {"this_property": ["Our DFT code, r²SCAN+U single point with electric field gradients (15 atoms, 240 k-points, spin-polarised): 12 s on 16 vCPUs (AMD EPYC)."]}}